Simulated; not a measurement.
{"formula": "MnFe2O4", "space_group": "Fd-3m", "property": "the gap and the moments in a hybrid functional", "method": {"name": "a hybrid functional, starting from the crystal as relaxed in r²SCAN+U (U = 1.7 eV on Mn and 2.5 eV on Fe)", "program": "dft", "settings": {"hybrid": "r2SCAN0"}, "run_in": "r²SCAN0", "as_run": ["The DFT code calculated the crystal as relaxed in r²SCAN+U, with no atom moved and in its magnetic order, in r²SCAN0, which has 25% exact exchange at every range, with the rest of exchange and correlation from r²SCAN."], "in_general": "Bands and any moments are made self-consistent in the hybrid from the ground state's magnetic order, with atoms held and without spin–orbit coupling. The less a crystal screens, the more exact exchange it needs. In our tests against 125 nonmagnetic solids' measured gaps, HSE06 was mostly nearer where PBE0 gave under 5 eV, which averaged 0.5 too wide. PBE0 was nearer above. Beyond 6.5 eV both fell short. The DFT code gives the levels and the moments, and our own scripts find the band edges among them.", "caveats": ["It is calculated as a normal spinel, with all the Mn on the tetrahedral sites. Real samples are partly inverted."]}, "notes": ["The DFT code calculated the crystal as relaxed in r²SCAN+U, with no atom moved and in its magnetic order, in r²SCAN0, which has 25% exact exchange at every range, with the rest of exchange and correlation from r²SCAN."], "structure": {"origin_choice": 2, "cell": {"a": 8.532}, "sites": [["Mn", "8a", 0.125, 0.125, 0.125], ["Fe", "16d", 0.5, 0.5, 0.5], ["O", "32e", 0.2613, 0.2613, 0.2613]], "relaxed_in": "r²SCAN+U (U = 1.7 eV on Mn and 2.5 eV on Fe)", "starting_structure": "a measured one from the Crystallography Open Database"}, "values": {"band_gap_by_r²SCAN0_in_eV": 2.94}, "notes_on_the_results": {"notes": ["Band gap (r²SCAN0): 2.94 eV, direct, at Γ. Both edges belong to the minority spin. r²SCAN+U's own gap is 1.03 eV, and direct.", "Moments in r²SCAN0: Mn 4.03 (3.93 before), Fe 4.11 (3.99 before), O 0.25 (0.26 before) μB, with a net moment of 5.00 μB per formula unit."]}, "run_times": {"this_calculation": ["r²SCAN0 single point (14 atoms, 4×4×4 k-mesh, spin-polarised): 93 s on 16 vCPUs (Intel Xeon)."]}}